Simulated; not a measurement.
{"formula": "K2MgNpSe4", "space_group": "P2/m", "property": "relaxed structure and formation energy", "method": {"name": "r²SCAN+rVV10", "program": "dft", "known_error": "On compounds of Pa to Cm in our tests, with or without rVV10, it missed over 50 measured formation enthalpies by 0.07 to 0.08 eV per atom and 147 volumes by 2.2% on average."}, "notes": ["A learned potential took the relaxation's first steps, and DFT finished it. No distortion of lower symmetry was looked for, except any that an order of spins or orbitals brings, so the crystal may be unstable against one.", "The values with spin–orbit coupling rest on a further run, with no atom moved and the spins started along c. All the others leave it out. With Pa to Cm we haven't tested the coupling's effect on the formation energy against measurement, and it can differ much between functionals and between programs.", "The hull is built from a list of measured and predicted phases of these elements, in the same method. Most of those were relaxed by a learned potential and then loosely by DFT, which in a few left the potential's cell as it was.", "In our tests the cohesive energies of Th to Cm missed by up to 1 eV per atom.", "A label such as K1 counts that element's sites, in the structure's order.", "The formation energy is relative to bcc K, hcp Mg, α-Np and trigonal Se.", "Our list of phases has no other structure of this formula, so none was compared.", "A partly filled 5f shell has several states in r²SCAN, and a calculation can end in one that is up to 0.1 eV per atom above the lowest, with another gap and another ranking of the magnetic orders.", "The moments on neptunium are the spins alone, without the orbital moment, which opposes the spin and is usually as large or larger. The real moments on neptunium, and their order, may be quite different, or they may vanish.", "Neptunium has no stable isotope, so this crystal is radioactive.", "r²SCAN+rVV10 can choose the wrong magnetic order, or give one to a crystal that really has none."], "values": {"formation_energy_eV_per_atom": -1.582, "energy_above_hull_meV_per_atom": 13, "cohesive_energy_eV_per_atom": 4.0, "band_gap_eV": 1.16, "gap_is_direct": false, "least_direct_gap_eV": 1.35, "density_g_per_cm3": 4.93, "volume_Å3_per_atom": 27.6, "magnetic_order": "antiferromagnetic", "kind_of_order_is_decided_in_this_method": true, "net_moment_μB_per_formula_unit": 0.0, "formation_energy_with_spin_orbit_eV_per_atom": -1.577, "band_gap_with_spin_orbit_eV": 1.06, "dimensions_of_bonding": 3, "is_polar": false, "nearest_neighbours_Å": {"Np–Se": 2.79, "Mg–Se": 2.81, "K–Se": 3.24}, "neighbours": {"K1": "6 Se (4 at 3.24 and 2 at 3.28 Å) [KSe₆ octahedron, angles 77 to 103°]", "K2": "6 Se (2 at 3.25 and 4 at 3.30 Å) [KSe₆ octahedron, angles 78 to 102°]", "Mg": "6 Se at 2.81 Å [MgSe₆ octahedron, angles 84 to 96°]", "Np": "6 Se (2 at 2.79 and 4 at 2.86 Å) [NpSe₆ octahedron, angles 86 to 94°]", "Se1": "1 Np at 2.79 Å, 2 Mg at 2.81 Å and 3 K (1 at 3.28 and 2 at 3.30 Å)", "Se2": "1 Mg at 2.81 Å, 2 Np at 2.86 Å and 3 K (2 at 3.24 and 1 at 3.25 Å)"}, "lowest_mixture_of_other_formulas": [{"formula": "K2NpSe3", "space_group": "C2/m", "share_of_atoms": 0.75, "formation_energy_eV_per_atom": -1.635, "structure_is_from": "Alexandria"}, {"formula": "MgSe", "space_group": "Fm-3m", "share_of_atoms": 0.25, "formation_energy_eV_per_atom": -1.473, "structure_is_from": "the Materials Project"}], "energy_above_that_mixture_meV_per_atom": 13}, "structure": {"cell": {"a": 7.03, "b": 4.167, "c": 7.911, "beta": 107.71}, "sites": [["K", "1a", 0, 0, 0], ["K", "1e", 0.5, 0.5, 0], ["Mg", "1f", 0, 0.5, 0.5], ["Np", "1g", 0.5, 0, 0.5], ["Se", "2m", 0.2316, 0, 0.6979], ["Se", "2n", 0.2615, 0.5, 0.2932]], "relaxed_in": "r²SCAN+rVV10", "before_relaxation": {"source": "a calculated one from the Alexandria database", "space_group": "P2/m", "cell": {"a": 7.117, "b": 4.195, "c": 8.021, "beta": 107.82}, "sites": [["K", "1a", 0, 0, 0], ["K", "1e", 0.5, 0.5, 0], ["Mg", "1f", 0, 0.5, 0.5], ["Np", "1g", 0.5, 0, 0.5], ["Se", "2m", 0.2301, 0, 0.694], ["Se", "2n", 0.2667, 0.5, 0.2962]]}}, "notes_on_the_results": {"notes": ["Through its 6 Se, Mg shares edges with 2 Mg and 4 Np. Through its 6 Se, Np shares edges with 4 Mg and 2 Np. That count leaves out K.", "Its gap is called direct or indirect in the zone of the magnetic cell, which is twice as large as the crystal's primitive cell and folds its bands. r²SCAN puts the filled 5f levels of neptunium too high and the empty ones too low, so the real gap may be much wider than r²SCAN's."]}, "run_times": {"relaxation_and_ground_state": ["The learned potential PET-OMat, first guess at the structure, which DFT may not use (8 atoms): 7 s on 4 vCPUs (AMD EPYC).", "r²SCAN+rVV10 single point, 6 runs (8 atoms, spin-polarised): from 77 s (50 k-points, light settings) to 2.1 min (48 k-points) on 4 vCPUs (Intel Xeon), summing to 9.3 min.", "r²SCAN+rVV10 single point, 10 runs (spin-polarised): from 24 s (16 atoms, 24 k-points, light settings) to 1.9 min (16 atoms, 96 k-points) on 16 vCPUs, summing to 8.5 min.", "r²SCAN+rVV10 relaxation (8 atoms, 48 k-points, spin-polarised, 6 steps): 98 s on 16 vCPUs (Intel Xeon).", "r²SCAN+rVV10 single point with band energies, 3 runs (16 atoms, spin-polarised): from 96 s (16 k-points, bands at 15 k-points) to 4.4 min (96 k-points, bands at 47 k-points) on 16 vCPUs (Intel Xeon), summing to 9.3 min.", "r²SCAN+rVV10+SOC single point with band energies (16 atoms, 16 k-points, bands at 15 k-points): 7.1 min on 16 vCPUs (Intel Xeon).", "Together these used 7.7 vCPU-hours."]}}